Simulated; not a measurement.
{"material": "Mg₀.₀₆₂₅Zn₀.₉₃₇₅O/Mg₀.₁₈₇₅Zn₀.₈₁₂₅O on GaN(0001)", "family": "junctions of wurtzite nitrides and oxides", "design": {"substrate": "GaN", "face": "0001", "first": "Mg0.0625Zn0.9375O", "second": "Mg0.1875Zn0.8125O"}, "junction": "Mg₀.₀₆₂₅Zn₀.₉₃₇₅O/Mg₀.₁₈₇₅Zn₀.₈₁₂₅O on GaN(0001)", "substrate": "GaN", "face": "0001", "method": "VASP. Each layer is strained to the substrate's lattice and relaxed in r²SCAN+rVV10. Its band edges are HSE06's, plus the shift that spin–orbit coupling gives the valence edge in r²SCAN. A superlattice of the two, relaxed in r²SCAN, lines them up. An alloy's conduction edge is the centre of its lowest unfolded valley.", "check_against_measurements": {"summary": "Against ten measured wurtzite junctions, all with GaN or ZnO as one side, changes in the barrier for holes were worse than predicting none. That comes from ScAlN on GaN, which missed a second-hand value (Jin et al., 2020, as quoted by Lonergan et al., 2026) by 0.79 eV. Our DFT code gives the same barrier within 0.01, and the cause is unchecked. Scandium was left out of these rules after that was seen. The other nine missed by 0.07 on average, where their measured barriers average only 0.11 and none is over 0.25, so they miss the bar too. Of four barriers for electrons, two came out at about half the measured value, and one at over twice it. Larger barriers are unchecked, and the gaps weren't scored.", "properties": {"barrier for electrons": {"bar": "missed, with only four measured junctions against the six needed, which were 0.18 eV off on barriers that average 0.33", "least_change_taken_as_resolved": "0.35 eV"}, "barrier for holes": {"bar": "missed, with an error in a change of 0.25 eV, or 0.09 without one junction with scandium, where predicting no change has 0.17 and the bar is half of that", "least_change_taken_as_resolved": "0.35 eV"}}, "failed": {"barrier for holes, counting one junction with scandium, which was then left out of the family": "an error in a change of 0.25 eV, against a bar of 0.09 and 0.17 for predicting no change"}}, "limits": "The atoms are at rest and the interfaces abrupt. Each layer is taken as coherent and uniform, whether or not it could be grown so. This method's gaps are mostly too small, by up to about 0.3 eV in cubic III–V compounds, 0.5 in cubic II–VI ones and 0.9 in ZnO, so it can close a narrow gap that is really open. On this polar face the layers' polarisation gives them fields. The barriers are the steps at the interfaces, without those. An alloy's small cell can split its top valence bands without any strain, which lifts its valence edge. The small cell also mixes the valleys, so the conduction edge can lie 0.3 eV above the cell's lowest level, and is then uncertain by about 0.1. The line-up is the mean over two cuts of the alloy's cell, of which the first is shown.", "definition": "A barrier is the step in energy that a carrier meets in passing from the first layer into the second, as the mean of the superlattice's two interfaces. For electrons it is the second layer's conduction edge less the first's, and for holes the first layer's valence edge less the second's.", "barriers_eV": {"HSE06": {"electrons": 0.157, "holes": 0.094}, "HSE06 with spin–orbit coupling": {"electrons": 0.157, "holes": 0.095}}, "alignment_as_calculated": "of type I, with both carriers in the first layer, though its smaller barrier is near enough to zero for the method's error to change the type", "fields_along_0001_in_the_superlattices_layers_MV_per_cm": [-0.5, 0.5], "first_layer": {"material": "Mg0.0625Zn0.9375O", "cell": "one special quasirandom structure of 32 atoms", "unstrained_a_by_Vegards_law_A": 3.229, "mean_strain_in_plane_percent": -1.46, "strain_along_growth_axis_percent": 1.38, "mean_tensile_stress_in_plane_GPa": -3.4, "mean_bond_lengths_A": {"Mg–O": 1.946, "Zn–O": 1.961}, "band_gap_eV": {"HSE06": 2.612, "HSE06 with spin–orbit coupling": 2.592}, "HSE06_valleys_above_conduction_edge_eV": {"Γ": [0.0], "U": [4.72, 4.72, 4.72], "M": [5.37, 5.37, 5.37], "K": [6.44]}, "r2SCAN_splitting_of_top_two_valence_bands_by_strain_and_the_cells_low_symmetry_eV": 0.03, "structure_before_relaxing": {"cell_A": [[6.364, 0.0, 0.0], [-3.182, 5.511, 0.0], [0.0, 0.0, 10.518]], "symbols": ["Mg", "O", "Zn", "O", "Zn", "O", "Zn", "O", "Zn", "O", "Zn", "O", "Zn", "O", "Zn", "O", "Zn", "O", "Zn", "O", "Zn", "O", "Zn", "O", "Zn", "O", "Zn", "O", "Zn", "O", "Zn", "O"], "positions_A": [[0.0, 1.837, 1.315], [0.0, 1.837, 3.287], [1.591, 0.919, 3.944], [1.591, 0.919, 0.657], [0.0, 1.837, 6.574], [0.0, 1.837, 8.546], [1.591, 0.919, 9.203], [1.591, 0.919, 5.916], [-1.591, 4.593, 1.315], [-1.591, 4.593, 3.287], [0.0, 3.674, 3.944], [0.0, 3.674, 0.657], [-1.591, 4.593, 6.574], [-1.591, 4.593, 8.546], [0.0, 3.674, 9.203], [0.0, 3.674, 5.916], [3.182, 1.837, 1.315], [3.182, 1.837, 3.287], [4.773, 0.919, 3.944], [4.773, 0.919, 0.657], [3.182, 1.837, 6.574], [3.182, 1.837, 8.546], [4.773, 0.919, 9.203], [4.773, 0.919, 5.916], [1.591, 4.593, 1.315], [1.591, 4.593, 3.287], [3.182, 3.674, 3.944], [3.182, 3.674, 0.657], [1.591, 4.593, 6.574], [1.591, 4.593, 8.546], [3.182, 3.674, 9.203], [3.182, 3.674, 5.916]]}, "structure_after_relaxing": {"cell_A": [[6.364, 0.0, 0.0], [-3.182, 5.511, 0.0], [0.0, 0.0, 10.57]], "symbols": ["Mg", "O", "Zn", "O", "Zn", "O", "Zn", "O", "Zn", "O", "Zn", "O", "Zn", "O", "Zn", "O", "Zn", "O", "Zn", "O", "Zn", "O", "Zn", "O", "Zn", "O", "Zn", "O", "Zn", "O", "Zn", "O"], "positions_A": [[-0.0, 1.837, 1.328], [-0.0, 1.837, 3.28], [1.587, 0.921, 3.977], [1.58, 0.925, 0.656], [0.0, 1.837, 6.625], [0.0, 1.837, 8.588], [1.595, 0.916, 9.264], [1.59, 0.919, 5.939], [-1.584, 4.597, 1.323], [-1.589, 4.594, 3.29], [0.0, 3.669, 3.977], [-0.0, 3.662, 0.656], [-1.592, 4.592, 6.615], [-1.591, 4.593, 8.579], [-0.0, 3.679, 9.264], [-0.0, 3.673, 5.939], [3.182, 1.829, 1.323], [3.182, 1.835, 3.29], [4.777, 0.921, 3.977], [4.784, 0.925, 0.656], [3.182, 1.838, 6.615], [3.182, 1.837, 8.579], [4.769, 0.916, 9.264], [4.774, 0.919, 5.939], [1.584, 4.597, 1.323], [1.589, 4.594, 3.29], [3.182, 3.674, 3.965], [3.182, 3.674, 0.652], [1.592, 4.592, 6.615], [1.591, 4.593, 8.579], [3.182, 3.674, 9.26], [3.182, 3.674, 5.931]]}}, "second_layer": {"material": "Mg0.1875Zn0.8125O", "cell": "one special quasirandom structure of 32 atoms", "unstrained_a_by_Vegards_law_A": 3.229, "mean_strain_in_plane_percent": -1.46, "strain_along_growth_axis_percent": 1.24, "mean_tensile_stress_in_plane_GPa": -3.7, "mean_bond_lengths_A": {"Mg–O": 1.946, "Zn–O": 1.962}, "band_gap_eV": {"HSE06": 2.863, "HSE06 with spin–orbit coupling": 2.844}, "HSE06_valleys_above_conduction_edge_eV": {"Γ": [0.0], "U": [4.59, 4.57, 4.59], "M": [5.27, 5.27, 5.27], "K": [6.16]}, "r2SCAN_splitting_of_top_two_valence_bands_by_strain_and_the_cells_low_symmetry_eV": 0.03, "structure_before_relaxing": {"cell_A": [[6.364, 0.0, 0.0], [-3.182, 5.511, 0.0], [0.0, 0.0, 10.514]], "symbols": ["Mg", "O", "Zn", "O", "Zn", "O", "Zn", "O", "Zn", "O", "Zn", "O", "Zn", "O", "Zn", "O", "Mg", "O", "Zn", "O", "Zn", "O", "Zn", "O", "Zn", "O", "Mg", "O", "Zn", "O", "Zn", "O"], "positions_A": [[0.0, 1.837, 1.314], [0.0, 1.837, 3.286], [1.591, 0.919, 3.943], [1.591, 0.919, 0.657], [0.0, 1.837, 6.571], [0.0, 1.837, 8.543], [1.591, 0.919, 9.2], [1.591, 0.919, 5.914], [-1.591, 4.593, 1.314], [-1.591, 4.593, 3.286], [0.0, 3.674, 3.943], [0.0, 3.674, 0.657], [-1.591, 4.593, 6.571], [-1.591, 4.593, 8.543], [0.0, 3.674, 9.2], [0.0, 3.674, 5.914], [3.182, 1.837, 1.314], [3.182, 1.837, 3.286], [4.773, 0.919, 3.943], [4.773, 0.919, 0.657], [3.182, 1.837, 6.571], [3.182, 1.837, 8.543], [4.773, 0.919, 9.2], [4.773, 0.919, 5.914], [1.591, 4.593, 1.314], [1.591, 4.593, 3.286], [3.182, 3.674, 3.943], [3.182, 3.674, 0.657], [1.591, 4.593, 6.571], [1.591, 4.593, 8.543], [3.182, 3.674, 9.2], [3.182, 3.674, 5.914]]}, "structure_after_relaxing": {"cell_A": [[6.364, 0.0, 0.0], [-3.182, 5.511, 0.0], [0.0, 0.0, 10.551]], "symbols": ["Mg", "O", "Zn", "O", "Zn", "O", "Zn", "O", "Zn", "O", "Zn", "O", "Zn", "O", "Zn", "O", "Mg", "O", "Zn", "O", "Zn", "O", "Zn", "O", "Zn", "O", "Mg", "O", "Zn", "O", "Zn", "O"], "positions_A": [[0.0, 1.826, 1.315], [0.0, 1.836, 3.271], [1.6, 0.923, 3.959], [1.59, 0.927, 0.662], [-0.0, 1.838, 6.603], [-0.0, 1.837, 8.57], [1.59, 0.914, 9.25], [1.593, 0.92, 5.927], [-1.588, 4.599, 1.319], [-1.602, 4.59, 3.29], [0.0, 3.677, 3.952], [0.0, 3.659, 0.659], [-1.594, 4.591, 6.604], [-1.592, 4.592, 8.567], [-0.0, 3.678, 9.247], [-0.0, 3.675, 5.922], [3.182, 1.822, 1.315], [3.182, 1.854, 3.271], [4.764, 0.923, 3.959], [4.774, 0.928, 0.662], [3.182, 1.843, 6.613], [3.182, 1.838, 8.576], [4.774, 0.914, 9.25], [4.771, 0.92, 5.927], [1.588, 4.599, 1.319], [1.602, 4.59, 3.29], [3.182, 3.674, 3.962], [3.182, 3.658, 0.665], [1.594, 4.591, 6.604], [1.592, 4.592, 8.567], [3.182, 3.679, 9.253], [3.182, 3.674, 5.915]]}}, "superlattice_before_relaxing": {"cell_A": [[6.364, 0.0, 0.0], [-3.182, 5.511, 0.0], [0.0, 0.0, 31.682]], "symbols": ["Mg", "O", "Zn", "O", "Zn", "O", "Zn", "O", "Zn", "O", "Zn", "O", "Zn", "O", "Zn", "O", "Zn", "O", "Zn", "O", "Zn", "O", "Zn", "O", "Zn", "O", "Zn", "O", "Zn", "O", "Zn", "O", "Mg", "O", "Zn", "O", "Zn", "O", "Zn", "O", "Zn", "O", "Zn", "O", "Zn", "O", "Zn", "O", "Mg", "O", "Zn", "O", "Zn", "O", "Zn", "O", "Zn", "O", "Zn", "O", "Zn", "O", "Zn", "O", "Mg", "O", "Zn", "O", "Zn", "O", "Zn", "O", "Zn", "O", "Mg", "O", "Zn", "O", "Zn", "O", "Mg", "O", "Zn", "O", "Zn", "O", "Zn", "O", "Mg", "O", "Zn", "O", "Zn", "O", "Mg", "O"], "positions_A": [[-0.0, 1.837, 1.328], [-0.0, 1.837, 3.28], [1.587, 0.921, 3.977], [1.58, 0.925, 0.656], [0.0, 1.837, 6.625], [0.0, 1.837, 8.588], [1.595, 0.916, 9.264], [1.59, 0.919, 5.939], [-1.584, 4.597, 1.323], [-1.589, 4.594, 3.29], [-0.0, 3.669, 3.977], [-0.0, 3.662, 0.656], [-1.592, 4.592, 6.615], [-1.591, 4.593, 8.579], [-0.0, 3.679, 9.264], [-0.0, 3.673, 5.939], [3.182, 1.829, 1.323], [3.182, 1.835, 3.29], [4.777, 0.921, 3.977], [4.784, 0.925, 0.656], [3.182, 1.838, 6.615], [3.182, 1.837, 8.579], [4.769, 0.916, 9.264], [4.774, 0.919, 5.939], [1.584, 4.597, 1.323], [1.589, 4.594, 3.29], [3.182, 3.674, 3.965], [3.182, 3.674, 0.652], [1.592, 4.592, 6.615], [1.591, 4.593, 8.579], [3.182, 3.674, 9.26], [3.182, 3.674, 5.931], [-0.0, 1.837, 11.898], [-0.0, 1.837, 13.85], [1.587, 0.921, 14.547], [1.58, 0.925, 11.226], [-1.584, 4.597, 11.893], [-1.589, 4.594, 13.861], [-0.0, 3.669, 14.547], [-0.0, 3.662, 11.226], [3.182, 1.829, 11.893], [3.182, 1.835, 13.861], [4.777, 0.921, 14.547], [4.784, 0.925, 11.226], [1.584, 4.597, 11.893], [1.589, 4.594, 13.861], [3.182, 3.674, 14.535], [3.182, 3.674, 11.223], [0.0, 1.826, 17.17], [0.0, 1.836, 19.126], [1.6, 0.923, 19.815], [1.59, 0.927, 16.518], [-0.0, 1.838, 22.459], [-0.0, 1.837, 24.425], [1.59, 0.914, 25.106], [1.593, 0.92, 21.782], [-1.588, 4.599, 17.174], [-1.602, 4.59, 19.146], [0.0, 3.677, 19.807], [0.0, 3.659, 16.515], [-1.594, 4.591, 22.46], [-1.592, 4.592, 24.423], [-0.0, 3.678, 25.103], [-0.0, 3.675, 21.777], [3.182, 1.822, 17.171], [3.182, 1.854, 19.127], [4.764, 0.923, 19.815], [4.774, 0.928, 16.518], [3.182, 1.843, 22.469], [3.182, 1.838, 24.432], [4.774, 0.914, 25.106], [4.771, 0.92, 21.782], [1.588, 4.599, 17.174], [1.602, 4.59, 19.146], [3.182, 3.674, 19.818], [3.182, 3.658, 16.521], [1.594, 4.591, 22.46], [1.592, 4.592, 24.423], [3.182, 3.679, 25.108], [3.182, 3.674, 21.771], [0.0, 1.826, 27.721], [0.0, 1.836, 29.678], [1.6, 0.923, 30.366], [1.59, 0.927, 27.069], [-1.588, 4.599, 27.725], [-1.602, 4.59, 29.697], [0.0, 3.677, 30.359], [0.0, 3.659, 27.066], [3.182, 1.822, 27.722], [3.182, 1.854, 29.678], [4.764, 0.923, 30.366], [4.774, 0.928, 27.069], [1.588, 4.599, 27.725], [1.602, 4.59, 29.697], [3.182, 3.674, 30.369], [3.182, 3.658, 27.072]]}, "superlattice_after_relaxing": {"cell_A": [[6.364, 0.0, 0.0], [-3.182, 5.511, 0.0], [0.0, 0.0, 31.682]], "symbols": ["Mg", "O", "Zn", "O", "Zn", "O", "Zn", "O", "Zn", "O", "Zn", "O", "Zn", "O", "Zn", "O", "Zn", "O", "Zn", "O", "Zn", "O", "Zn", "O", "Zn", "O", "Zn", "O", "Zn", "O", "Zn", "O", "Mg", "O", "Zn", "O", "Zn", "O", "Zn", "O", "Zn", "O", "Zn", "O", "Zn", "O", "Zn", "O", "Mg", "O", "Zn", "O", "Zn", "O", "Zn", "O", "Zn", "O", "Zn", "O", "Zn", "O", "Zn", "O", "Mg", "O", "Zn", "O", "Zn", "O", "Zn", "O", "Zn", "O", "Mg", "O", "Zn", "O", "Zn", "O", "Mg", "O", "Zn", "O", "Zn", "O", "Zn", "O", "Mg", "O", "Zn", "O", "Zn", "O", "Mg", "O"], "positions_A": [[0.0, 1.838, 1.306], [0.0, 1.838, 3.258], [1.586, 0.922, 3.958], [1.58, 0.927, 0.644], [0.0, 1.838, 6.615], [0.0, 1.837, 8.586], [1.594, 0.917, 9.271], [1.59, 0.92, 5.927], [-1.589, 4.595, 1.306], [-1.59, 4.594, 3.275], [0.0, 3.67, 3.957], [-0.0, 3.661, 0.644], [-1.591, 4.593, 6.61], [-1.591, 4.593, 8.582], [-0.0, 3.678, 9.27], [0.0, 3.674, 5.926], [3.182, 1.837, 1.31], [3.182, 1.837, 3.278], [4.778, 0.922, 3.958], [4.784, 0.927, 0.644], [3.182, 1.838, 6.61], [3.182, 1.837, 8.581], [4.77, 0.917, 9.271], [4.774, 0.92, 5.927], [1.589, 4.595, 1.306], [1.59, 4.594, 3.275], [3.182, 3.676, 3.954], [3.182, 3.675, 0.62], [1.591, 4.593, 6.61], [1.591, 4.593, 8.582], [3.182, 3.674, 9.266], [3.182, 3.675, 5.926], [0.0, 1.838, 11.908], [0.0, 1.838, 13.863], [1.586, 0.917, 14.562], [1.579, 0.928, 11.24], [-1.584, 4.598, 11.904], [-1.591, 4.593, 13.875], [0.0, 3.674, 14.559], [-0.0, 3.66, 11.239], [3.182, 1.831, 11.909], [3.182, 1.837, 13.882], [4.778, 0.917, 14.562], [4.785, 0.928, 11.24], [1.584, 4.598, 11.904], [1.591, 4.593, 13.875], [3.182, 3.679, 14.558], [3.182, 3.674, 11.235], [0.0, 1.824, 17.173], [0.0, 1.838, 19.126], [1.6, 0.925, 19.813], [1.589, 0.927, 16.525], [0.0, 1.838, 22.46], [0.0, 1.837, 24.428], [1.59, 0.915, 25.11], [1.593, 0.921, 21.782], [-1.59, 4.597, 17.184], [-1.604, 4.589, 19.154], [-0.0, 3.677, 19.812], [-0.0, 3.655, 16.523], [-1.595, 4.592, 22.459], [-1.592, 4.592, 24.425], [-0.0, 3.677, 25.107], [-0.0, 3.676, 21.782], [3.182, 1.818, 17.172], [3.182, 1.857, 19.125], [4.764, 0.925, 19.813], [4.775, 0.927, 16.525], [3.182, 1.844, 22.466], [3.182, 1.838, 24.433], [4.774, 0.915, 25.11], [4.771, 0.921, 21.782], [1.59, 4.597, 17.184], [1.604, 4.589, 19.154], [3.182, 3.672, 19.816], [3.182, 3.652, 16.526], [1.595, 4.592, 22.459], [1.592, 4.592, 24.425], [3.182, 3.678, 25.112], [3.182, 3.674, 21.766], [0.0, 1.825, 27.724], [0.0, 1.836, 29.676], [1.603, 0.92, 30.363], [1.589, 0.929, 27.074], [-1.588, 4.598, 27.725], [-1.603, 4.588, 29.695], [-0.0, 3.68, 30.362], [-0.0, 3.655, 27.07], [3.182, 1.817, 27.72], [3.182, 1.854, 29.671], [4.761, 0.92, 30.363], [4.775, 0.929, 27.074], [1.588, 4.598, 27.725], [1.602, 4.588, 29.695], [3.182, 3.672, 30.355], [3.182, 3.652, 27.076]]}, "run_times": ["r²SCAN+rVV10 relaxation of a strained layer in VASP, 2 runs (32 atoms): 1,120 to 1,561 s each on 16 vCPUs (AMD EPYC).", "r²SCAN and HSE06 levels of a strained layer in VASP, 2 runs (32 atoms): 2,459 to 3,457 s each on 16 vCPUs (AMD EPYC, Intel Xeon).", "r²SCAN levels of a strained layer, without and with spin–orbit coupling, in VASP, 2 runs (32 atoms): 903 to 1,025 s each on 16 vCPUs (AMD EPYC, Intel Xeon).", "r²SCAN relaxation of the superlattice in VASP, 2 runs (96 atoms): 873 to 1,762 s each on 60 vCPUs (AMD EPYC, Intel Xeon)."]}